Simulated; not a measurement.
{"formula": "BaTiO3", "space_group": "P6_3/mmc", "property": "electronic permittivity and Born charges", "method": {"name": "HSE06 perturbation theory, with the ions held, on the structure from r²SCAN", "program": "dft", "known_error": "In our tests of HSE06 on 19 crystals without moments, the electronic permittivity was typically 2% from the measured one, and at worst 35% too low."}, "notes": ["Those differ slightly, which adds to the error of any difference between the runs, and can by itself fail a check.", "The indices and the reflectance, at normal incidence, hold well below the gap and above the vibrations, and the polarisability is by Clausius and Mossotti's relation. A single permittivity is a mean over directions, and the single index and the reflectance follow from the mean electronic permittivity. The principal indices are listed lowest first, and the birefringence is their spread.", "Tensors have x along a and y in the plane of a and b, and a Born tensor is that of the atom at its site's listed position, with a row for each direction of the field. An element's sites are numbered in the structure's order.", "The remaining notes are on the crystal's structure and ground state.", "The crystal lies 8 meV per atom above another structure of this formula, a measured one (COD 9016624) in space group R3m.", "A real form can lie above another if it is made at high pressure or temperature. DFT can also misrank two forms, as r²SCAN puts rutile above anatase, and hcp Co above bcc.", "The gap in r²SCAN is typically 20 to 30% too narrow, by our tests."], "caution": "Some of these results are doubtful; see the notes after them.", "values": {"electronic_permittivity": 4.98, "refractive_index": 2.23, "principal_refractive_indices": [2.213, 2.213, 2.265], "birefringence": 0.052, "reflectance_below_the_gap": 0.145, "electronic_polarisability_Å3_per_formula_unit": 8.99, "electronic_permittivity_tensor": [[4.9, 0, 0], [0, 4.9, 0], [0, 0, 5.13]], "born_charges_e": [{"site": "Ba1", "mean": 2.74, "tensor": [[2.78, 0, 0], [0, 2.78, 0], [0, 0, 2.65]]}, {"site": "Ba2", "mean": 2.86, "tensor": [[2.94, 0, 0], [0, 2.94, 0], [0, 0, 2.7]]}, {"site": "Ti1", "mean": 7.07, "tensor": [[7.17, 0, 0], [0, 7.17, 0], [0, 0, 6.87]]}, {"site": "Ti2", "mean": 5.79, "tensor": [[5.31, 0, 0], [0, 5.31, 0], [0, 0, 6.75]]}, {"site": "O1", "mean": -2.72, "tensor": [[-1.92, 0, 0], [0, -2.91, 0], [0, 0, -3.34]]}, {"site": "O2", "mean": -3.16, "tensor": [[-1.91, 0, 0], [0, -4.49, -1.63], [0, -1.79, -3.07]]}]}, "measured": ["Measured on BaTiO3 (P4mm): electronic permittivity 5.76 (approximate, square of visible refractive index 2.4).", "Measured on BaTiO3 (P4mm): electronic permittivity 5.8 (square of refractive index).", "Measured: refractive index 2.2 (hexagonal, mean index).", "Measured on BaTiO3 (tetragonal, P4mm): size of the birefringence 0.055 (single crystal, 298 K, negative, n_c - n_a = -0.055).", "Measured on BaTiO3 (P4mm): size of the birefringence 0.064 (single crystal, at 600 nm)."], "structure": {"cell": {"a": 5.727, "c": 13.954}, "sites": [["Ba", "2b", 0, 0, 0.25], ["Ba", "4f", "1/3", "2/3", 0.097], ["Ti", "2a", 0, 0, 0], ["Ti", "4f", "1/3", "2/3", 0.6537], ["O", "6h", 0.5179, 0.0358, 0.25], ["O", "12k", 0.1652, 0.3304, 0.5806]], "relaxed_in": "r²SCAN", "starting_structure": "a measured one from the Crystallography Open Database"}, "ground_state": {"method": "r²SCAN", "program": "dft", "energy_above_hull_meV_per_atom": 8, "magnetic_order": "none"}, "notes_on_the_results": {"notes": ["The field's k-mesh was a little too coarse. So HSE06's response is corrected by two thirds of the change that r²SCAN shows from that mesh to a converged one, since HSE06's electronic permittivity changed by about that share in our tests. Uncorrected, the mean electronic permittivity is 4.95.", "The structure's stability wasn't tested in HSE06. In r²SCAN a vibration at Γ is imaginary, at 123i cm⁻¹."]}, "run_times": {"this_property": ["HSE06 single point (30 atoms, 18 k-points): 24 s on 16 vCPUs (AMD EPYC).", "HSE06 DFPT permittivity and Born charges with their ground state (30 atoms, 18 k-points): 7.9 min on 32 vCPUs (AMD EPYC).", "r²SCAN DFPT permittivity and Born charges with their ground state (30 atoms, 18 k-points): 74 s on 16 vCPUs (AMD EPYC).", "r²SCAN DFPT permittivity and Born charges with their ground state (30 atoms, 50 k-points, further k-points of its own for the field's response): 27 s on 16 vCPUs (AMD EPYC).", "Together these used 4.8 vCPU-hours."]}}